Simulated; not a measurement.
{"material": "amorphous Sn₇₀Ga₂₅Ge₅ oxide", "family": "amorphous oxide semiconductors", "design": {"base": "Sn", "second": "Ga", "second_percent": 25, "third": "Ge", "third_percent": 5, "fourth": null, "fourth_percent": 0}, "nominal_atomic_percent": {"Ga": 8.7, "Ge": 1.74, "O": 65.22, "Sn": 24.35}, "method": "One cell of this glass, which learned potentials quenched from the melt and DFT then relaxed. One cell's values scatter about the glass's. Springs kept the hot anions from pairing. So fast a quench leaves more disorder than a real glass has, and the composition may really crystallise or unmix. VASP then calculated the cells in r²SCAN+rVV10 at one k-point, without spin. A cell counts as relaxed if no force is over 0.15 eV/Å. A learned potential proposes how the ions follow a strain or a field, and directions in which it slides are pinned. That can leave one cell's modulus a fifth too high. The moduli are Voigt's averages, an upper bound. Neighbours are counted within 1.32 times the cation's usual distance to its three nearest anions, and their means are over the cations. The mean bond length averages each kind of bond's median. The formation energy is from the elements' crystals and molecules, whose runs had their own cutoff and k-meshes, with no correction. The electrons' responses are plain r²SCAN's. The spectrum is of independent electrons on a finer mesh, with the empty bands raised by HSE06's shift. Tauc's line is fitted where α is 30,000 to 200,000 per cm, and no gap is given where it ends well below the cells' lowest transitions. The index is at 633 nm, from ε∞ in a finite field, with that spectrum's dispersion.", "check_against_measurements": {"summary": "Against measurements on dense films and bulk glasses of oxides and oxynitrides, this method's mean error, and its root-mean-square error in a change, were: density 1% low and 5% (45 cases); Young's modulus 18% low and 21% (29 cases); index 1% high and 3% (34 cases); dielectric constant κ 3% low and 37% (76 cases); Tauc gap 13% low and 23% (31 cases, and 1 with no value). Over amorphous materials of all sorts, they were 1% high and 2% for 50 bond lengths, and 1% high and 13% for 53 coordination numbers. No formation energy or thermal conductivity was compared.", "properties": {"density": {"bar": "met", "least_change_taken_as_resolved": "12%"}, "Young's modulus": {"bar": "missed, with an error in a change of 21% (23% among films), against a bar of 11% and 64% for predicting no change", "least_change_taken_as_resolved": "26%"}, "refractive index": {"bar": "missed, with an error in a change of 4.1% among films, against a bar of 3.5% and 19% for predicting no change", "least_change_taken_as_resolved": "7%"}, "dielectric constant κ": {"bar": "missed, with an error in a change of 37% (45% among films), against a bar of 15% and 90% for predicting no change", "least_change_taken_as_resolved": "57%"}, "mean bond length": {"bar": "missed, with an error in a change of 2.7% among films, against a bar of 2% and 22% for predicting no change", "least_change_taken_as_resolved": "4%"}, "mean coordination number": {"bar": "missed, with an error in a change of 13% (15% among films), against a bar of 10% and 69% for predicting no change", "least_change_taken_as_resolved": "17%"}}}, "atoms_in_the_cell": {"Ga": 8, "Ge": 2, "O": 64, "Sn": 24}, "density_g_per_cm3": 6.331, "youngs_modulus_gpa": 142.302, "mean_coordination": 5.676, "mean_bond_length_angstrom": 2.026, "formation_energy_ev_per_atom": -1.802, "bulk_modulus_gpa": 128.763, "shear_modulus_gpa": 54.074, "failures": [], "structure_from_the_learned_potential": {"cubic_cell_side_angstrom": 10.653, "positions_angstrom": {"Ga": [[9.235, 0.234, 2.891], [2.7, 7.784, 6.634], [0.681, 1.961, 8.169], [5.77, 5.155, 6.737], [9.045, 4.212, 5.923], [2.5, 8.232, 0.884], [4.106, 6.514, 9.018], [10.052, 5.748, 8.435]], "Ge": [[4.953, 3.168, 10.116], [7.171, 2.3, 3.205]], "O": [[8.737, 2.381, 6.548], [0.198, 0.494, 1.279], [9.598, 4.092, 1.246], [6.491, 9.64, 0.934], [3.281, 10.025, 0.317], [1.363, 0.726, 9.365], [1.389, 2.536, 2.708], [5.771, 6.343, 8.185], [8.703, 8.197, 10.409], [3.841, 8.294, 8.253], [8.571, 6.299, 1.86], [0.913, 8.449, 1.86], [5.61, 4.292, 0.77], [3.214, 0.59, 2.478], [9.842, 3.391, 4.367], [9.002, 7.183, 7.593], [5.806, 3.326, 8.607], [6.475, 2.796, 4.917], [0.759, 1.211, 6.445], [3.963, 4.413, 3.198], [5.02, 9.503, 3.286], [7.862, 0.816, 4.072], [1.49, 9.111, 7.218], [7.224, 0.984, 8.092], [5.786, 6.962, 2.501], [2.094, 6.611, 5.323], [8.45, 5.344, 9.377], [10.582, 4.846, 6.884], [5.53, 5.912, 5.099], [3.854, 7.177, 0.092], [0.923, 2.775, 0.205], [1.28, 8.682, 10.026], [7.547, 8.206, 3.84], [4.143, 8.661, 5.657], [3.076, 7.275, 2.578], [5.636, 1.26, 10.587], [9.803, 2.668, 8.93], [5.733, 0.114, 5.8], [1.962, 9.476, 4.528], [9.049, 9.305, 2.047], [6.594, 9.058, 8.819], [3.873, 4.694, 9.525], [2.545, 5.05, 1.125], [9.052, 0.284, 10.214], [4.156, 4.13, 6.372], [10.408, 8.17, 4.866], [10.576, 0.439, 4.127], [0.718, 5.697, 9.637], [7.747, 2.94, 10.396], [2.698, 6.256, 7.754], [1.878, 3.829, 4.904], [1.89, 3.365, 8.077], [8.75, 5.797, 4.887], [7.457, 4.015, 2.747], [8.458, 1.629, 1.953], [7.529, 4.545, 7.011], [5.546, 1.769, 2.743], [4.039, 0.174, 7.993], [8.95, 9.855, 6.24], [0.551, 5.759, 3.164], [6.657, 6.653, 0.16], [3.226, 1.623, 4.978], [3.387, 2.54, 0.047], [6.651, 8.163, 6.256]], "Sn": [[0.83, 2.137, 4.608], [7.49, 7.185, 9.022], [9.615, 2.217, 0.342], [2.57, 9.865, 8.905], [1.977, 4.414, 2.888], [4.546, 3.146, 4.656], [10.264, 9.328, 0.394], [7.609, 0.793, 6.045], [3.743, 10.437, 4.462], [5.314, 9.448, 7.28], [0.307, 9.918, 5.789], [1.364, 7.62, 3.671], [9.314, 4.943, 3.111], [7.496, 7.971, 1.684], [8.551, 7.757, 5.608], [7.693, 4.827, 0.632], [4.424, 5.864, 1.565], [1.976, 4.231, 9.978], [5.648, 7.736, 4.401], [7.794, 2.996, 8.351], [7.115, 0.034, 9.889], [4.973, 0.16, 1.581], [2.089, 4.792, 6.612], [2.049, 1.219, 0.921]]}}, "structure_relaxed_by_dft": {"cubic_cell_side_angstrom": 10.627, "positions_angstrom": {"Ga": [[9.235, 0.224, 2.857], [2.684, 7.77, 6.635], [0.68, 1.958, 8.153], [5.751, 5.114, 6.744], [9.033, 4.196, 5.895], [2.511, 8.214, 0.896], [4.105, 6.5, 9.008], [10.022, 5.737, 8.414]], "Ge": [[4.939, 3.145, 10.079], [7.168, 2.287, 3.189]], "O": [[8.734, 2.365, 6.52], [0.19, 0.484, 1.295], [9.565, 4.078, 1.239], [6.484, 9.628, 0.937], [3.294, 9.994, 0.324], [1.358, 0.725, 9.36], [1.394, 2.534, 2.69], [5.762, 6.334, 8.167], [8.693, 8.18, 10.352], [3.836, 8.287, 8.25], [8.555, 6.294, 1.837], [0.915, 8.436, 1.867], [5.601, 4.272, 0.763], [3.198, 0.587, 2.486], [9.809, 3.366, 4.326], [8.981, 7.169, 7.564], [5.787, 3.317, 8.555], [6.478, 2.767, 4.92], [0.757, 1.212, 6.429], [3.96, 4.394, 3.19], [5.0, 9.468, 3.265], [7.857, 0.794, 4.052], [1.476, 9.102, 7.214], [7.2, 0.982, 8.061], [5.776, 6.93, 2.503], [2.09, 6.585, 5.315], [8.415, 5.325, 9.351], [10.566, 4.829, 6.865], [5.54, 5.876, 5.091], [3.859, 7.157, 0.106], [0.912, 2.774, 0.198], [1.289, 8.653, 10.0], [7.522, 8.19, 3.835], [4.128, 8.631, 5.649], [3.079, 7.244, 2.6], [5.612, 1.259, 10.554], [9.775, 2.678, 8.9], [5.694, 0.125, 5.769], [1.964, 9.453, 4.535], [9.026, 9.257, 2.032], [6.573, 9.049, 8.8], [3.868, 4.674, 9.508], [2.53, 5.044, 1.122], [9.047, 0.282, 10.169], [4.131, 4.109, 6.359], [10.382, 8.152, 4.859], [10.568, 0.43, 4.109], [0.699, 5.698, 9.637], [7.713, 2.923, 10.358], [2.681, 6.241, 7.757], [1.848, 3.831, 4.889], [1.889, 3.364, 8.061], [8.741, 5.791, 4.87], [7.427, 4.013, 2.745], [8.418, 1.612, 1.921], [7.523, 4.537, 6.989], [5.532, 1.757, 2.737], [4.022, 0.198, 7.96], [8.922, 9.837, 6.229], [0.54, 5.755, 3.147], [6.631, 6.65, 0.157], [3.207, 1.628, 4.966], [3.378, 2.523, 0.067], [6.629, 8.151, 6.247]], "Sn": [[0.831, 2.13, 4.592], [7.471, 7.179, 8.995], [9.584, 2.218, 0.331], [2.574, 9.854, 8.897], [1.972, 4.414, 2.888], [4.552, 3.132, 4.646], [10.248, 9.289, 0.385], [7.578, 0.8, 6.018], [3.746, 10.416, 4.46], [5.297, 9.436, 7.264], [0.299, 9.9, 5.78], [1.36, 7.604, 3.669], [9.282, 4.941, 3.093], [7.464, 7.95, 1.687], [8.525, 7.743, 5.59], [7.665, 4.814, 0.621], [4.42, 5.831, 1.565], [1.964, 4.234, 9.956], [5.622, 7.703, 4.395], [7.778, 2.993, 8.318], [7.108, 0.044, 9.869], [4.952, 0.154, 1.573], [2.085, 4.785, 6.596], [2.032, 1.239, 0.949]]}}, "run_times": ["melt and quench on the learned potential PET-MAD-S 1.6 (with VASP's single points, to correct its pressure), 6 runs (98 to 103 atoms): 3,420 to 4,332 s each on 16 vCPUs (AMD EPYC).", "r²SCAN+rVV10 relaxation in VASP, 6 runs (98 to 103 atoms): 648 to 915 s each on 16 vCPUs (AMD EPYC, Intel Xeon).", "r²SCAN response to a field in VASP, 4 runs (98 to 103 atoms): 2,563 to 3,970 s each on 16 vCPUs (AMD EPYC).", "r²SCAN+rVV10 force constants in VASP, 4 runs (98 to 103 atoms): 1,371 to 1,844 s each on 16 vCPUs (AMD EPYC, Intel Xeon).", "r²SCAN+rVV10 elastic constants in VASP, 6 runs (98 to 103 atoms): 1,871 to 3,719 s each on 16 vCPUs (AMD EPYC, Intel Xeon).", "HSE06 levels in VASP, 4 runs (98 to 103 atoms): 389 to 451 s each on 16 vCPUs (AMD EPYC, Intel Xeon).", "r²SCAN optical spectrum in VASP, 4 runs (98 to 103 atoms): 1,431 to 1,935 s each on 16 vCPUs (AMD EPYC, Intel Xeon).", "r²SCAN response to a field in VASP (again, by damped steps, as the Born charges had missed their sum rule) (98 atoms): 3,745 s on 16 vCPUs (Intel Xeon)."]}